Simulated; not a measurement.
{"formula": "Li3IrH6", "space_group": "Pnma", "property": "electric field gradients and quadrupole couplings", "method": {"name": "r²SCAN", "program": "dft", "known_error": "These runs use's own PAW data, which differ from the ground state's."}, "notes": ["The gradients are for atoms at rest. Vzz is the tensor's principal value of largest size. A coupling is the size of eQVzz/h, for the isotope's tabulated quadrupole moment Q (Stone, IAEA, INDC(NDS)-0833, 2021). A site's number counts its element's sites in the structure's order.", "Spin–orbit coupling is left out, which can move the gradients at and beside Ir. In our tests it moved some heavy elements' by next to nothing, and Bi's in Bi₂Se₃ by over half.", "Our tests had no ²H.", "The remaining notes are on the crystal's structure and ground state.", "The gap in r²SCAN is typically 20 to 30% too narrow, by our tests.", "With spin–orbit coupling a gap in r²SCAN is usually too narrow, so it needn't be nearer the real one than the gap without."], "values": {"sites": {"Li1": {"Vzz_1e21_V_per_m2": -0.155, "asymmetry": 0.63, "isotope": "7Li", "quadrupole_coupling_size_MHz": 0.15, "highest_NQR_line_MHz": 0.08}, "Li2": {"Vzz_1e21_V_per_m2": 0.191, "asymmetry": 0.09, "isotope": "7Li", "quadrupole_coupling_size_MHz": 0.184, "highest_NQR_line_MHz": 0.092}, "Li3": {"Vzz_1e21_V_per_m2": 0.068, "asymmetry": 0.24, "isotope": "7Li", "quadrupole_coupling_size_MHz": 0.066, "highest_NQR_line_MHz": 0.033}, "Ir": {"Vzz_1e21_V_per_m2": 4.03, "asymmetry": 0.29, "Vzz_axis": "at 86° to the line to its nearest atom, an H", "isotope": "191Ir", "quadrupole_coupling_size_MHz": 79.6, "highest_NQR_line_MHz": 40.3}, "H1": {"Vzz_1e21_V_per_m2": 1.24, "asymmetry": 0.31, "isotope": "2H", "quadrupole_coupling_size_MHz": 0.086, "highest_NQR_line_MHz": 0.071}, "H2": {"Vzz_1e21_V_per_m2": 1.55, "asymmetry": 0.06, "isotope": "2H", "quadrupole_coupling_size_MHz": 0.107, "highest_NQR_line_MHz": 0.082}, "H3": {"Vzz_1e21_V_per_m2": 1.15, "asymmetry": 0.08, "isotope": "2H", "quadrupole_coupling_size_MHz": 0.079, "highest_NQR_line_MHz": 0.061}, "H4": {"Vzz_1e21_V_per_m2": 1.36, "asymmetry": 0.05, "isotope": "2H", "quadrupole_coupling_size_MHz": 0.094, "highest_NQR_line_MHz": 0.072}}}, "structure": {"cell": {"a": 8.464, "b": 4.742, "c": 8.501}, "sites": [["Li", "4c", 0.0401, 0.25, 0.1323], ["Li", "4c", 0.2292, 0.25, 0.7435], ["Li", "4c", 0.3977, 0.25, 0.0227], ["Ir", "4c", 0.2245, 0.25, 0.3971], ["H", "4c", 0.115, 0.25, 0.5585], ["H", "4c", 0.3294, 0.25, 0.2346], ["H", "8d", 0.1037, 0.0071, 0.3241], ["H", "8d", 0.1559, 0.5033, 0.9688]], "relaxed_in": "r²SCAN", "starting_structure": "a calculated one from the Materials Project"}, "ground_state": {"method": "r²SCAN", "program": "dft", "energy_above_hull_meV_per_atom": 0, "magnetic_order": "none"}, "notes_on_the_results": {"notes": ["By Löwdin's projections in the DFT code, Ir's d orbitals hold 8.18 electrons, and dxy + dx²−y² − (dxz + dyz)/2 − dz² is +0.02, with z along the axis of Vzz. These counts move charge from anions to cations, so they compare only between sites with like neighbours, and to about 0.03 electron. A positive imbalance makes Vzz more positive, but uneven p orbitals, which aren't counted, often outweigh it.", "The gradient at Ir is less sure than the known error says."]}, "run_times": {"this_property": ["r²SCAN single point with electric field gradients (40 atoms, 128 k-points): 15 s on 4 vCPUs (Intel Xeon).", "r²SCAN single point (40 atoms, 128 k-points): 11 s on 16 vCPUs (AMD EPYC).", "Together these used 3.9 vCPU-minutes."]}}